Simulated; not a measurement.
{"formula": "YTiFe11C", "space_group": "Imm2", "property": "relaxed structure and formation energy", "method": {"name": "r²SCAN", "program": "dft", "known_error": "On magnetic metals in our tests, it missed measured formation enthalpies by 0.08 eV per atom and volumes by 2% on average. Its competing phases and elements may have used any of our builds. Put on one zero, their energies agreed within 0.13 meV per atom in nine of ten, but about one magnetic run in fifty ended in another state."}, "notes": ["A learned potential took the relaxation's first steps, and DFT finished it. No distortion of lower symmetry was looked for, except any that an order of spins or orbitals brings, so the crystal may be unstable against one.", "The hull is built from a list of measured and predicted phases of these elements, in the same method. Most of those were relaxed by a learned potential and then loosely by DFT, which in a few left the potential's cell as it was.", "In our tests the cohesive energies of 22 transition metals missed by 0.4 eV per atom on average, and a compound carries its elements' errors in proportion.", "The states at the Fermi level are averaged over about 0.1 eV.", "A label such as Fe1 counts that element's sites, in the structure's order.", "Our list of phases has no other structure of this formula, so none was compared.", "The relaxed crystal is itself among the listed phases, one from the Materials Project.", "r²SCAN puts the magnetic metals Cr, Fe and Co too low in energy beside many of their compounds, so one that has been made can seem unstable, most of all where that element is among its competing phases. In our tests, the formation energies of CoSb, Co₂P, Zr₂Co, HfCo₂, FeGe, FeSi and Cr₃Si lay about 0.1 to 0.2 eV per atom above measured ones, but those of Pt's alloys with Cr or Fe (CrPt₃, FePt, FePt₃ and Fe₃Pt) lay about as far below.", "r²SCAN can give a metal moments that are too large, or that the real one lacks, and can choose the wrong order."], "values": {"formation_energy_eV_per_atom": -0.063, "energy_above_hull_meV_per_atom": 85, "cohesive_energy_eV_per_atom": 4.9, "band_gap_eV": 0.0, "states_at_fermi_level_per_eV_per_atom": 0.45, "unenhanced_sommerfeld_coefficient_mJ_per_K2_per_mol_of_atoms": 1.06, "density_g_per_cm3": 7.08, "volume_Å3_per_atom": 12.78, "magnetic_order": "ferrimagnetic", "kind_of_order_is_decided_in_this_method": true, "net_moment_μB_per_formula_unit": 25.15, "dimensions_of_bonding": 3, "is_polar": true, "nearest_neighbours_Å": {"Fe–C": 1.9, "Ti–Fe": 2.39, "Fe–Fe": 2.43, "Y–C": 2.44}, "neighbours": {"Y": "2 C at 2.44 Å (178° apart), 19 Fe at 2.98 to 3.32 Å and 1 Ti at 3.16 Å", "Ti": "13 Fe (1 at 2.39 and 12 at 2.68 to 2.97 Å) and 1 Y at 3.16 Å", "Fe1": "1 Ti at 2.39 Å, 12 Fe (4 at 2.61, 4 at 2.68 and 4 at 2.98 Å) and 1 Y at 2.98 Å", "Fe2": "1 C at 1.91 Å, 10 Fe at 2.46 to 2.72 Å and 2 Y at 3.07 Å", "Fe3": "1 C at 1.91 Å, 8 Fe (4 at 2.50, 2 at 2.66 and 2 at 2.67 Å), 2 Ti at 2.72 Å and 2 Y at 3.13 Å", "Fe4": "1 C at 1.90 Å, 9 Fe at 2.44 to 2.72 Å, 1 Ti at 2.68 Å and 2 Y at 3.09 Å", "Fe5": "11 Fe at 2.43 to 2.98 Å, 2 Ti at 2.97 Å and 1 Y at 3.09 Å", "Fe6": "9 Fe at 2.43 to 2.64 Å, 1 Ti at 2.68 Å and 2 Y at 3.21 and 3.32 Å", "C": "4 Fe (2 at 1.90 and 2 at 1.91 Å) and 2 Y at 2.44 Å [CFe₄Y₂ octahedron]"}, "lowest_mixture_of_other_formulas": [{"formula": "Fe", "share_of_atoms": 0.603}, {"formula": "Y6Fe23", "space_group": "Fm-3m", "share_of_atoms": 0.23, "formation_energy_eV_per_atom": -0.017, "structure_is_from": "the Materials Project"}, {"formula": "Ti6C5", "space_group": "C2/m", "share_of_atoms": 0.131, "formation_energy_eV_per_atom": -0.984, "structure_is_from": "Alexandria"}, {"formula": "Y2C", "space_group": "R-3m", "share_of_atoms": 0.036, "formation_energy_eV_per_atom": -0.418, "structure_is_from": "the Materials Project"}], "energy_above_that_mixture_meV_per_atom": 85}, "structure": {"cell": {"a": 4.882, "b": 8.595, "c": 8.528}, "sites": [["Y", "2a", 0, 0, 0], ["Ti", "2a", 0, 0, 0.3708], ["Fe", "2a", 0, 0, 0.6507], ["Fe", "2b", 0, 0.5, 0.2814], ["Fe", "2b", 0, 0.5, 0.7302], ["Fe", "4d", 0, 0.2789, 0.5101], ["Fe", "4d", 0, 0.3588, 0.0081], ["Fe", "8e", 0.2485, 0.2474, 0.7569], ["C", "2b", 0, 0.5, 0.5059]], "relaxed_in": "r²SCAN", "before_relaxation": {"source": "a calculated one from the Materials Project", "space_group": "Imm2", "cell": {"a": 4.854, "b": 8.552, "c": 8.494}, "sites": [["Y", "2a", 0, 0, 0], ["Ti", "2a", 0, 0, 0.3732], ["Fe", "2a", 0, 0, 0.6507], ["Fe", "2b", 0, 0.5, 0.2829], ["Fe", "2b", 0, 0.5, 0.7297], ["Fe", "4d", 0, 0.2797, 0.5093], ["Fe", "4d", 0, 0.3587, 0.0073], ["Fe", "8e", 0.2494, 0.2485, 0.7566], ["C", "2b", 0, 0.5, 0.5057]]}}, "notes_on_the_results": {"notes": ["The formation energy is relative to hcp Y (ferromagnetic in r²SCAN, unlike the real metal; the moments lower that metal by about 40 meV per Y atom), ω-Ti (lower in r²SCAN than its usual form), ferromagnetic bcc Fe and graphite."]}, "run_times": {"relaxation_and_ground_state": ["The learned potential PET-OMat, first guess at the structure, which DFT may not use (14 atoms): 9 s on 4 vCPUs (AMD EPYC).", "r²SCAN single point (14 atoms, 48 k-points, spin-polarised): 97 s on 4 vCPUs (Intel Xeon).", "r²SCAN single point, 2 runs (14 atoms, 256 k-points, spin-polarised, light settings): 44 to 66 s each on 16 vCPUs (Intel Xeon).", "r²SCAN relaxation, 3 runs (14 atoms, 256 k-points, spin-polarised): from 27 s (6 steps) to 54 s (5 steps) on 16 vCPUs, summing to 2.0 min.", "r²SCAN single point (14 atoms, 256 k-points, light settings): 41 s on 4 vCPUs (Intel Xeon).", "r²SCAN single point, 53 runs (spin-polarised): from 8 s (14 atoms, 256 k-points, light settings) to 2.0 min (28 atoms, 128 k-points, light settings) on 16 vCPUs, summing to 28 min.", "r²SCAN single point with band energies (14 atoms, 500 k-points, bands at 228 k-points, spin-polarised): 41 s on 16 vCPUs (AMD EPYC).", "Together these used 8.8 vCPU-hours."]}}